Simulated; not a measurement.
{"formula": "RbNdW2O8", "space_group": "C2/c", "property": "orbital make-up of the electronic states", "method": {"name": "r²SCAN, with Löwdin's projections of the states", "program": "our DFT code", "known_error": "In our tests on 61 crystals, our DFT code and VASP agreed within 0.05 eV on a centre and 1 point on a share nine times in ten, but another choice of orbitals often changes a share by 10 to 60% of itself, and typically moves a centre by 0.1 eV, or by 0.3 for an early metal's d and 0.7 for a metal's p."}, "notes": ["Our DFT code projects the states on free atoms' orbitals, made orthogonal by Löwdin's method, and our own script averages over energy, so counts and shares are approximate.", "A shell's centre is the mean energy of the middle 80% of its filled states, over all its element's atoms, and its marks are the means around their 10% and 90% points. Its count includes its share of the bonds, so a formally empty shell has one too.", "What a shell has below the lowest energy that is counted, as in the 2s bands of N, O and F, is left out, so its count can be short.", "Energies are from the valence-band top, and states are counted down to −12 eV, or −17 for Rb 4p. A shell may have gaps between its marks, so its centre is a mean and needn't be a level. Weight in a distant band can pull a mark far out, and the centre too.", "The shares of the highest filled and the lowest empty state are means over any states that are degenerate with them. Those within 0.3 eV can differ, since a flatter band nearby can outweigh that state.", "The rest of the states lies in shells that aren't named, such as most elements' outer s, or in no orbital, as between the atoms. Most metals' empty p shells aren't projected on, so their neighbours' counts and shares take in part of that weight.", "The d shell of Nd is wide enough to take in part of the neighbours' states, so its weight in the filled states can be too high.", "These states are calculated without spin–orbit coupling, which would split Rb 4p and W 5d.", "The remaining notes are on the crystal's structure and ground state.", "Nd is calculated as trivalent, with its 4f electrons held in the core, so their moment and levels are left out. Its PAW file is pslibrary's, regenerated with an added f projector that was set by agreement with VASP.", "The gap in r²SCAN is usually too narrow, but the 4f levels that are left out, above all Pr's and Tb's, can really lie inside a wide gap, and make the real one narrower still.", "The ground state's values with spin–orbit coupling are our DFT code's without it, plus the changes that VASP finds in r²SCAN, since our DFT code can't add it with our PAW files that hold 4f electrons in the core."], "values": {"filled_shells": {"Rb 4p": {"electrons_per_atom": 6.0, "centre_eV": -8.17, "lower_mark_eV": -8.2, "upper_mark_eV": -7.8}, "Nd 5d": {"electrons_per_atom": 1.1, "centre_eV": -2.51, "lower_mark_eV": -4.6, "upper_mark_eV": -0.6}, "W 5d": {"electrons_per_atom": 3.1, "centre_eV": -3.66, "lower_mark_eV": -4.8, "upper_mark_eV": -2.0}, "O 2p": {"electrons_per_atom": 4.8, "centre_eV": -1.92, "lower_mark_eV": -4.4, "upper_mark_eV": -0.3}}, "shares_within_0.3_eV_of_the_valence_band_top_percent": {"O 2p": 97, "Nd 5d": 1, "W 5d": 1, "the rest": 2}, "shares_within_0.3_eV_of_the_conduction_band_bottom_percent": {"W 5d": 62, "O 2p": 26, "Nd 5d": 8, "the rest": 4}, "shares_of_the_highest_filled_state_percent": {"O 2p": 98, "the rest": 1}, "shares_of_the_lowest_empty_state_percent": {"W 5d": 61, "O 2p": 26, "Nd 5d": 10, "the rest": 3}}, "structure": {"cell": {"a": 10.822, "b": 10.681, "c": 7.685, "beta": 130.58}, "sites": [["Rb", "4e", 0, 0.1974, 0.25], ["Nd", "4e", 0, 0.7729, 0.25], ["W", "8f", 0.1921, 0.4992, 0.7325], ["O", "8f", 0.0249, 0.3947, 0.9757], ["O", "8f", 0.132, 0.0751, 0.6926], ["O", "8f", 0.1869, 0.4302, 0.4366], ["O", "8f", 0.2326, 0.1563, 0.137]], "relaxed_in": "r²SCAN", "starting_structure": "a calculated one from the Materials Project"}, "ground_state": {"method": "r²SCAN", "program": "our DFT code", "energy_above_hull_meV_per_atom": 0, "magnetic_order_without_4f_moments": "none"}, "notes_on_the_results": {"notes": ["The highest energy at which Rb 4p holds most of the states is −8.01 eV, and the next band begins 2.80 eV above that."]}, "run_times": {"this_property": ["Our DFT code, r²SCAN single point with density of states (24 atoms, 80 k-points, 810-point k-mesh for the density of states): 65 s on 16 vCPUs (AMD EPYC)."]}}